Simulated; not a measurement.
{"formula": "VRh2Zn", "space_group": "Fm-3m", "property": "magnetic ordering temperature, exchange couplings and magnons", "method": {"name": "r²SCAN linear response, with a classical Monte Carlo", "program": "The DFT code and UppASD 6.0.2"}, "notes": ["The spins are turned slightly, with all the electrons free to relax, and the energy is mapped on E = −Σ J e·e over pairs of unit vectors, so a positive J favours parallel spins.", "The Curie–Weiss temperature is much rougher than an ordering temperature, and can have the wrong sign where couplings compete.", "A coupling's neighbours are the number of such pairs that an atom of its first site has, on average.", "The remaining notes are on the crystal's structure and ground state.", "r²SCAN can give a metal moments that are too large, or that the real one lacks, and can choose the wrong order."], "caution": "Some of these results are doubtful; see the notes after them.", "values": {"curie_temperature_K": 131, "mean_field_temperature_K": 139, "curie_weiss_temperature_K": 139, "model_keeps_the_order": true, "magnon_bandwidth_meV": 56, "mean_spins_with_what_they_induce_μB": {"V": 1.86}, "chief_couplings": [{"pair": "V–V", "distance_Å": 4.23, "neighbours": 4, "J_meV": 0.82}, {"pair": "V–V", "distance_Å": 5.99, "neighbours": 4, "J_meV": 0.38}, {"pair": "V–V", "distance_Å": 7.33, "neighbours": 8, "J_meV": 1.96}, {"pair": "V–V", "distance_Å": 7.33, "neighbours": 8, "J_meV": 0.5}, {"pair": "V–V", "distance_Å": 9.47, "neighbours": 4, "J_meV": 0.48}, {"pair": "V–V", "distance_Å": 9.47, "neighbours": 4, "J_meV": 0.03}, {"pair": "V–V", "distance_Å": 11.2, "neighbours": 32, "J_meV": 0.13}, {"pair": "V–V", "distance_Å": 11.98, "neighbours": 2, "J_meV": -0.61}, {"pair": "V–V", "distance_Å": 11.98, "neighbours": 4, "J_meV": 0.05}, {"pair": "V–V", "distance_Å": 13.39, "neighbours": 16, "J_meV": 0.11}]}, "structure": {"cell": {"a": 5.988}, "sites": [["V", "4a", 0, 0, 0], ["Rh", "8c", 0.25, 0.25, 0.25], ["Zn", "4b", 0.5, 0.5, 0.5]], "relaxed_in": "r²SCAN", "starting_structure": "a calculated one from the Materials Project"}, "ground_state": {"method": "r²SCAN", "program": "dft", "energy_above_hull_meV_per_atom": 20, "magnetic_order": "ferromagnetic", "kind_of_order_is_decided_in_this_method": false}, "notes_on_the_results": {"notes": ["In this calculation it is a metal. The moments on V (0.25 μB) and Rh (0.12 μB) count as induced, and not as spins. Induced moments are by Hirshfeld's partitioning.", "All of one atom's couplings add up to: V +35.9 meV. The model fades them out between 12 and 24 Å, and each sum is of the faded ones, though the chief couplings are given whole. Pairs that the crystal's symmetry relates have different couplings in this order, which no Heisenberg model on a rigid lattice would give. One cause may be that the order strains the cell, so that the pairs' lengths differ from those listed by up to 0.09 Å. The couplings are therefore averaged for all but the magnons, and then add up to: V +35.9 meV.", "In the model this order is stable against every small turn, so no spiral, canting or other order lies lower.", "The magnons are from linear spin-wave theory without anisotropy, and the stiffness D of ħω = Dq² is 553 meV Å². That is an exchange stiffness A of 3.9 pJ/m. But the long waves depend too much on distant couplings for that to be given as a value. The higher magnons would be broadened by the electrons' spin flips.", "The response is on a k-mesh of 432 points, with a smearing of 0.1 eV.", "A metal's distant couplings converge slowly. In our test on 142 metals of up to 16 atoms, by the force theorem, a k-mesh 1.5 times as fine, with the couplings faded out by 36 Å, changed the mean-field temperature by a median 1%. It changed those stiffnesses and magnon speeds that we would give as values by a median 3%, and one in ten by over 14%, and it reversed the order's stability against small turns in 9 of the metals.", "The remaining notes are on the crystal's structure and ground state.", "The magnetic order is undecided, since no other order was obtained on this structure.", "A distortion to a lower symmetry strains the crystal by up to 0.9% and shifts atoms by up to 0.05 Å, which is averaged out in the structure that is given."]}, "run_times": {"this_property": ["r²SCAN single point (16 atoms, 75 k-points, spin-polarised, light settings): 12 s on 4 vCPUs (Intel Xeon).", "r²SCAN single point with exchange couplings (16 atoms, 432 k-points, spin-polarised): 25 min on 16 vCPUs (Intel Xeon).", "UppASD, classical Heisenberg Monte Carlo temperature scan with the model's ground state and spin waves (2 spins and 540 couplings per cell, supercells of some thousands of spins): 3.7 min on 2 vCPUs (AMD EPYC).", "Together these used 6.8 vCPU-hours."]}}